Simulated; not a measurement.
{"formula": "CuGaP2Cl4", "space_group": "Ccce", "property": "Bader charges", "method": {"name": "r²SCAN+rVV10, with Bader's analysis of the density", "program": "our DFT code", "known_error": "In our tests on over 100 crystals, our DFT code's and VASP's mean charges of an element differed by 0.01 e in the median, and by about 0.3 e at most, in perchlorates, where our DFT code's match a calculation with all the electrons."}, "notes": ["A Bader charge is not an oxidation state: in a salt it's usually smaller, and in an alloy it also counts how the atoms share the space.", "Our own script averages the atoms' charges, and gives any maximum of the density on a bond between two like atoms of a non-metal or metalloid to those atoms.", "The remaining notes are on the crystal's structure and ground state.", "r²SCAN binds monovalent Cu in halides too weakly against divalent Cu and the metal, by 0.3 to 0.5 eV for each Cu atom in our tests against measurement. So it makes the real CuCl, CuBr and CuI unstable, and halides with less Cu too stable.", "r²SCAN+rVV10 puts Cu's and Ag's filled d levels too high, so such a compound's gap is typically 1 to 2 eV too narrow, and can close."], "structure": {"origin_choice": 2, "cell": {"a": 10.989, "b": 11.326, "c": 12.477}, "sites": [["Cu", "8f", 0, 0.0205, 0.25], ["Ga", "8h", 0.25, 0, 0.0672], ["P", "16i", 0.0768, 0.1887, 0.3181], ["Cl", "16i", 0.1358, 0.1136, 0.9729], ["Cl", "16i", 0.1378, 0.1108, 0.677]], "relaxed_in": "r²SCAN+rVV10", "starting_structure": "a measured one from the Crystallography Open Database"}, "values": {"mean_charges_e": {"Cu": 0.55, "Ga": 1.64, "P": 0.07, "Cl": -0.58}, "mean_basin_volumes_Å3": {"Cu": 14.3, "Ga": 10.7, "P": 23.4, "Cl": 30.6}}, "ground_state": {"method": "r²SCAN+rVV10", "program": "our DFT code", "energy_above_hull_meV_per_atom": 9, "magnetic_order": "none"}, "run_times": {"this_property": ["Our DFT code, r²SCAN+rVV10 single point with Bader charges (32 atoms, 75 k-points): 30 s on 16 vCPUs (AMD EPYC)."]}}